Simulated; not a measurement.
{"formula": "HfTiNb", "space_group": "C2/m", "property": "Bader charges", "method": {"name": "r²SCAN, with Bader's analysis of the density", "program": "our DFT code", "known_error": "In our tests on over 100 crystals, our DFT code's and VASP's mean charges of an element differed by 0.01 e in the median, and by about 0.3 e at most, in perchlorates, where our DFT code's match a calculation with all the electrons."}, "notes": ["A Bader charge is not an oxidation state: in a salt it's usually smaller, and in an alloy it also counts how the atoms share the space.", "Our own script averages the atoms' charges, and gives any maximum of the density on a bond between two like atoms of a non-metal or metalloid to those atoms.", "Electrons between the atoms, as in an electride, count as an atom's unless the density has a maximum there.", "The values leave out spin–orbit coupling."], "values": {"mean_charges_e": {"Hf": 0.32, "Ti": 0.42, "Nb": -0.73}, "mean_basin_volumes_Å3": {"Hf": 20.4, "Ti": 15.3, "Nb": 21.9}}, "structure": {"cell": {"a": 10.536, "b": 3.373, "c": 6.747, "beta": 106.04}, "sites": [["Hf", "4i", 0.0075, 0, 0.2644], ["Ti", "4i", 0.3083, 0, 0.3849], ["Nb", "4i", 0.3302, 0, 0.9364]], "relaxed_in": "r²SCAN", "starting_structure": "a calculated one from the Alexandria database"}, "ground_state": {"method": "r²SCAN", "program": "our DFT code", "energy_above_hull_meV_per_atom": 64, "magnetic_order": "none"}, "run_times": {"this_property": ["Our DFT code, r²SCAN single point with Bader charges (6 atoms, 900 k-points): 54 s on 4 vCPUs (AMD EPYC)."]}}